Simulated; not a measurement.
{"formula": "C7H13N3O5", "space_group": "P2_1", "property": "band gap", "method": {"name": "HSE06, without phonons or spin–orbit coupling, but for the values that name the coupling", "program": "dft", "known_error": "In our tests on crystals of molecules or rare-gas atoms, HSE06's gap was 2 to 4.6 eV narrower than our G₀W₀'s and 3.8 narrower than one measured band gap, though 0.3 above one edge of absorption."}, "notes": ["HSE06's band edges were sought on its k-mesh, at points where the ground state's bands lie at or near their edges, and where its own levels pointed to a narrower gap. So a place that symmetry doesn't fix is usually taken from those bands, and is only rough.", "Coordinates of k are in the reciprocal axes of the conventional cell."], "structure": {"cell": {"a": 5.723, "b": 7.717, "c": 10.664, "beta": 101.33}, "sites": [["C", "2a", 0.0029, 0, 0.0955], ["C", "2a", 0.0554, 0.788, 0.6395], ["C", "2a", 0.0939, 0.1205, 0.2062], ["C", "2a", 0.1413, 0.2229, 0.4682], ["C", "2a", 0.1681, 0.0296, 0.7699], ["C", "2a", 0.2903, 0.039, 0.3067], ["C", "2a", 0.3587, 0.1712, 0.4146], ["H", "2a", 0.073, 0.1099, 0.511], ["H", "2a", 0.0605, 0.886, 0.3725], ["H", "2a", 0.0918, 0.3905, 0.8732], ["H", "2a", 0.0936, 0.1498, 0.7971], ["H", "2a", 0.1527, 0.9513, 0.057], ["H", "2a", 0.1634, 0.2391, 0.1702], ["H", "2a", 0.2223, 0.8057, 0.6054], ["H", "2a", 0.2287, 0.9504, 0.8548], ["H", "2a", 0.2779, 0.4466, 0.5346], ["H", "2a", 0.3191, 0.0565, 0.7234], ["H", "2a", 0.3897, 0.6948, 0.4313], ["H", "2a", 0.4247, 0.2874, 0.3731], ["H", "2a", 0.4467, 0.0133, 0.2646], ["O", "2a", 0.0186, 0.4449, 0.3166], ["O", "2a", 0.1081, 0.6619, 0.738], ["O", "2a", 0.1978, 0.3477, 0.5671], ["O", "2a", 0.2193, 0.8766, 0.35], ["O", "2a", 0.4604, 0.6008, 0.4883], ["N", "2a", 0.152, 0.5886, 1.012], ["N", "2a", 0.3411, 0.6474, 0.995], ["N", "2a", 0.479, 0.2105, 0.0049]], "relaxed_in": "r²SCAN+rVV10", "starting_structure": "a measured one from the Crystallography Open Database"}, "values": {"band_gap_eV": 5.48, "gap_type": "indirect, but nearly direct", "valence_top_at": "zone-boundary point k = (0, 0, 0.5)", "conduction_bottom_at": "near k = (0.26, 0, −0.54)", "least_direct_gap_eV": 5.49, "least_direct_gap_at": "near k = (0.18, 0, 0.4)", "band_gap_with_spin_orbit_eV": 5.48}, "ground_state": {"method": "r²SCAN+rVV10", "program": "dft", "energy_above_hull_meV_per_atom": 317, "band_gap_eV": 4.3, "magnetic_order": "none"}, "notes_on_the_results": {"notes": ["At their nearest, the two edges' k-points lie 0.29 Å⁻¹ apart.", "Spin–orbit coupling doesn't change the gap in r²SCAN on this structure, and so is taken not to change HSE06's.", "The remaining notes are on the crystal's structure and ground state.", "Its volume ends 6% smaller than in the measured structure from which it began. The calculation leaves out thermal and zero-point expansion."]}, "run_times": {"this_property": ["HSE06 single point with band energies (56 atoms, 18 k-points, bands at 8 k-points): 48 s on 16 vCPUs (AMD EPYC).", "r²SCAN single point, 2 runs (56 atoms): 10 s (24 k-points) and 20 s (90 k-points) on 16 vCPUs (AMD EPYC).", "r²SCAN single point with band energies, 3 runs (56 atoms, 24 k-points): from 13 s (bands at 10 k-points) to 15 s (bands at 27 k-points) on 16 vCPUs (AMD EPYC), summing to 43 s.", "r²SCAN+SOC single point with band energies (56 atoms, 24 k-points, with a search for the band edges over many further k-points): 90 s on 16 vCPUs (AMD EPYC).", "Together these used 56 vCPU-minutes.", "Of these, the runs added for a study of the band edges with spin–orbit coupling (methods run: r²SCAN, r²SCAN+SOC) used 43 vCPU-minutes.", "A calculation may also rest on runs that weren't added for it."]}}